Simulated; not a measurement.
{"formula": "Na3Ca2ZrO6", "space_group": "C2/m", "property": "orbital make-up of the electronic states", "method": {"name": "r²SCAN, with Löwdin's projections of the states", "program": "our DFT code", "known_error": "In our tests on 61 crystals, our DFT code and VASP agreed within 0.05 eV on a centre and 1 point on a share nine times in ten, but another choice of orbitals often changes a share by 10 to 60% of itself, and typically moves a centre by 0.1 eV, or by 0.3 for an early metal's d and 0.7 for a metal's p."}, "notes": ["Our DFT code projects the states on free atoms' orbitals, made orthogonal by Löwdin's method, and our own script averages over energy, so counts and shares are approximate.", "A shell's centre is the mean energy of the middle 80% of its filled states, over all its element's atoms, and its marks are the means around their 10% and 90% points. Its count includes its share of the bonds, so a formally empty shell has one too.", "What a shell has below the lowest energy that is counted, as in the 2s bands of N, O and F, is left out, so its count can be short.", "Energies are from the Fermi level, and states are counted down to −12 eV. A shell may have gaps between its marks, so its centre is a mean and needn't be a level. Weight in a distant band can pull a mark far out, and the centre too.", "Densities of states are of both spins, and are converged to about 5%, except beside narrow peaks and in dips. Those at the Fermi level are averaged over about 0.1 eV, so beside a steep edge they take in its tail.", "The rest of the states lies in shells that aren't named, such as most elements' outer s, or in no orbital, as between the atoms. Most metals' empty p shells aren't projected on, so their neighbours' counts and shares take in part of that weight.", "The empty d shell of Ca is projected on for the shares, and not for the counts.", "The d shell of Ca is wide enough to take in part of the neighbours' states, so its weight at the Fermi level can be too high.", "The remaining notes are on the crystal's structure and ground state.", "r²SCAN can give a metal moments that are too large, or that the real one lacks, and can choose the wrong order."], "caution": "The crystal's structure or ground state is in some doubt; see the notes after the results.", "values": {"filled_shells": {"Zr 4d": {"electrons_per_atom": 1.8, "centre_eV": -2.18, "lower_mark_eV": -2.6, "upper_mark_eV": -1.5}, "O 2p": {"electrons_per_atom": 5.1, "centre_eV": -1.18, "lower_mark_eV": -2.4, "upper_mark_eV": -0.3}}, "states_at_the_fermi_level_per_eV_per_atom": 0.54, "mean_states_per_eV_per_atom_in_ranges_from_the_fermi_level": {"−1.5 to 0 eV": 1.17, "−0.3 to 0 eV": 0.92, "0 to 0.3 eV": 0.28, "0 to 1.5 eV": 0.056}, "shares_at_the_fermi_level_percent": {"O 2p": 96, "Ca 3d": 1, "the rest": 2}, "states_at_the_fermi_level_per_eV_per_atom_of_its_element": {"Ca 3d": 0.034, "Zr 4d": 0.013, "O 2p": 1.05}}, "structure": {"cell": {"a": 5.82, "b": 10.075, "c": 5.763, "beta": 109.88}, "sites": [["Na", "2a", 0, 0, 0], ["Na", "4g", 0, 0.3326, 0], ["Ca", "4h", 0, 0.1671, 0.5], ["Zr", "2d", 0, 0.5, 0.5], ["O", "4i", 0.2666, 0, 0.7131], ["O", "8j", 0.225, 0.3476, 0.7171]], "relaxed_in": "r²SCAN", "starting_structure": "a calculated one from the Alexandria database"}, "ground_state": {"method": "r²SCAN", "program": "our DFT code", "energy_above_hull_meV_per_atom": 71, "magnetic_order": "ferromagnetic", "kind_of_order_is_decided_in_this_method": false}, "notes_on_the_results": {"notes": ["Within 1.5 eV of the Fermi level the density of states, per eV and atom and averaged over about 0.1 eV, is highest (1.80) at −0.40 eV. It stays above half of that from −1.48 to −0.12 eV. Within 1.5 eV of the Fermi level it is lowest (0.000) at the upper end of that range.", "The remaining notes are on the crystal's structure and ground state.", "The magnetic order is undecided, since the lowest states are too close to rank with confidence.", "The ground state's Fermi level lies about 0.2 eV below a gap of about 5.1 eV, with 1 hole between them for every 12 atoms. The crystal's carriers and moments are those of holes in its anions' p bands. A functional without exact exchange spreads such holes too far, and so can a hybrid on the same symmetric structure. A real crystal would probably trap them, on single anions or in bonds between two, and not be a magnetic metal."]}, "run_times": {"this_property": ["Our DFT code, r²SCAN single point with density of states, 2 runs (12 atoms, 448 k-points, 2,352-point k-mesh for the density of states, spin-polarised): 47 s to 2.2 min each on 16 vCPUs.", "Of these, the runs added for the analysis of the shells (methods run: r²SCAN) used 13 vCPU-minutes.", "Of these, the runs added for the analysis of the Fermi level (methods run: r²SCAN) used 35 vCPU-minutes.", "A calculation may also rest on runs that weren't added for it."]}}